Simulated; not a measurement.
{"formula": "MoFeIr2", "space_group": "I4/mmm", "property": "orbital make-up of the electronic states", "method": {"name": "r²SCAN, with Löwdin's projections of the states", "program": "our DFT code", "known_error": "In our tests on 61 crystals, our DFT code and VASP agreed within 0.05 eV on a centre and 1 point on a share nine times in ten, but another choice of orbitals often changes a share by 10 to 60% of itself, and typically moves a centre by 0.1 eV, or by 0.3 for an early metal's d and 0.7 for a metal's p."}, "notes": ["Our DFT code projects the states on free atoms' orbitals, made orthogonal by Löwdin's method, and our own script averages over energy, so counts and shares are approximate.", "A shell's centre is the mean energy of the middle 80% of its filled states, over all its element's atoms, and its marks are the means around their 10% and 90% points. Its count includes its share of the bonds, so a formally empty shell has one too.", "Energies are from the Fermi level, and states are counted down to −12 eV, or −17 for Mo 4d. A shell may have gaps between its marks, so its centre is a mean and needn't be a level. Weight in a distant band can pull a mark far out, and the centre too.", "Densities of states are of both spins, and are converged to about 5%, except beside narrow peaks and in dips. Those at the Fermi level are averaged over about 0.1 eV, so beside a steep edge they take in its tail.", "The rest of the states lies in shells that aren't named, such as most elements' outer s, or in no orbital, as between the atoms. Most metals' empty p shells aren't projected on, so their neighbours' counts and shares take in part of that weight.", "These states are calculated without spin–orbit coupling, which would split Ir 5d.", "The remaining notes are on the crystal's structure and ground state.", "r²SCAN puts the magnetic metals Cr, Fe and Co too low in energy beside many of their compounds, so one that has been made can seem unstable, most of all where that element is among its competing phases.", "r²SCAN can give a metal moments that are too large, or that the real one lacks, and can choose the wrong order."], "structure": {"cell": {"a": 3.868, "c": 7.5}, "sites": [["Mo", "2a", 0, 0, 0], ["Fe", "2b", 0, 0, 0.5], ["Ir", "4d", 0, 0.5, 0.25]], "relaxed_in": "r²SCAN", "starting_structure": "a calculated one from the Alexandria database"}, "values": {"filled_shells": {"Mo 4d": {"electrons_per_atom": 5.2, "centre_eV": -3.32, "lower_mark_eV": -6.1, "upper_mark_eV": -0.8}, "Fe 3d": {"electrons_per_atom": 6.6, "centre_eV": -3.07, "lower_mark_eV": -5.4, "upper_mark_eV": -0.7}, "Ir 5d": {"electrons_per_atom": 7.9, "centre_eV": -3.48, "lower_mark_eV": -5.9, "upper_mark_eV": -0.9}}, "states_at_the_fermi_level_per_eV_per_atom": 0.6, "mean_states_per_eV_per_atom_in_ranges_from_the_fermi_level": {"−1.5 to 0 eV": 0.97, "−0.3 to 0 eV": 0.73, "0 to 0.3 eV": 0.54, "0 to 1.5 eV": 0.81}, "shares_at_the_fermi_level_percent": {"Ir 5d": 40, "Fe 3d": 26, "Mo 4d": 23, "the rest": 11}, "states_at_the_fermi_level_per_eV_per_atom_of_its_element": {"Mo 4d": 0.56, "Fe 3d": 0.62, "Ir 5d": 0.48}}, "ground_state": {"method": "r²SCAN", "program": "our DFT code", "energy_above_hull_meV_per_atom": 57, "magnetic_order": "ferromagnetic"}, "notes_on_the_results": {"notes": ["Within 1.5 eV of the Fermi level the density of states, per eV and atom and averaged over about 0.1 eV, is highest (1.25) at +1.10 eV. Within 1.5 eV of the Fermi level it is lowest (0.47) at +0.40 eV."]}, "run_times": {"this_property": ["Our DFT code, r²SCAN single point with density of states (4 atoms, 10×10×10 k-mesh, 19×19×19 k-mesh for the density of states, spin-polarised): 21 s on 16 vCPUs (AMD EPYC)."]}}